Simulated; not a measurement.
{"title": "A matched pair for the selective deposition of Ru: Ru(EtCp)₂, with no inhibitor, on Ir(111) and on SiOCH", "precursor": "Ru(EtCp)₂ [bis(ethylcyclopentadienyl)ruthenium]", "co-reactant": "H₂ [hydrogen]", "series": ["Selective deposition: Ru(EtCp)₂ [bis(ethylcyclopentadienyl)ruthenium], with no inhibitor, on two surfaces. The first is each member in turn, and the second is methylated amorphous SiO₂ (a model of SiOCH), with 2.8 Si–CH₃ and 1.4 OH per nm²"], "method": "Plane-wave PAW DFT, on periodic slabs. Learned potentials quenched any glass and proposed the poses and paths, and r²SCAN+rVV10 refined the lowest, so it gives the structures, bond lengths and charges. The other functionals' energies are single points on those structures, with hybrids only where the slab has a gap. A lower pose or path may exist, and only a few sorts of first reaction were searched.", "known_errors": "Such calculations failed our test of whether they predict a measured selectivity. A kinetic rule, which we fixed beforehand, turned their energies into a call of growth on one surface, on the other, or with no selectivity. It was right for 22 of 50 published cases (44%), where always saying “no selectivity” is right for 25. Of the 25 selective cases it got 6 and had 3 backwards, and it called 9 of the other 25 selective. Where all the functionals agreed it was right for 19 of 38. On 24 further cases it got 11, as does that same guess. This tests the slabs, the energies and that rule together, and says nothing of any one energy's accuracy. The simpler comparisons of rates that are given here weren't tested themselves, and neither they nor the methods' agreement should be read as a forecast of whether or where a film grows. Each surface is one small, ideal patch, which is taken to stay as it is. A rate is that of the most reactive site that was found, however scarce, so a face with few such sites can seem as reactive as one with many. Steps, grain boundaries, dirt, later reactions, the precursor's decomposition in the gas and the growth of nuclei are left out, so a ratio of first steps' rates isn't a film's selectivity. This method's transition states missed our check against measurements: r²SCAN+rVV10 put 18 of 19, mostly of small molecules on silicon and metals, lower against the gas than experiments do, and was off by 0.38 eV on average (76% of their mean size, or 3.7 decades in a rate at 250 °C), and rev-vdW-DF2 by 0.30 eV (59%). A second check judged r²SCAN+rVV10's mean errors by pass marks that we fixed beforehand. Its measurements are mostly of small molecules, and its desorptions mostly of weakly bound ones, near 200 K. The 55 free-energy barriers to desorption from metals were 22% off, mostly too high, which passes, but is no better than guessing one value for all (rev-vdW-DF2 was 30% off, mostly too low, and misses). Without Au and Ag r²SCAN+rVV10's error is 32%, which would miss. The 31 on bare oxides and graphite were 18% off, which passes (rev-vdW-DF2 was 29% off, and misses). The 20 prefactors of desorption were 1.5 decades off, mostly too high, which only just passes, but is no better than guessing one value for all. The 16 free-energy barriers to a first reaction on metals were 26% off, mostly too low, which misses (rev-vdW-DF2 was 26% off, mostly too low, and misses). The 14 free-energy barriers to a layer's decomposition on metals were 51% off, mostly too high, which misses, and is no better than guessing one value for all (rev-vdW-DF2 was 50% off, and misses). The worst was four times too high, in a perfect layer that left its fragments no free site, and 3 more layers gave no value. The 10 chances that a precursor reacts at a collision were 4.2 decades off, too high in 8, which misses, and is no better than guessing one value for all (rev-vdW-DF2 was 4.0 decades off, too high in 8, and misses). About half of those references are our estimates from the dose that saturates a face, whereas the calculation is for its best site. The 12 chances that H₂ or CH₄ reacts at a collision with a metal were 1.6 decades off, too high in 12, which passes (rev-vdW-DF2 was 1.0 decades off, too high in 10, and passes). The 43 full layers' densities were 27% off, which misses. On metals the outcome was right for 42 of 43 molecules that react on heating, and 18 of 27 that leave whole, which misses. Another 5 of its slowest cases hadn't ended. No rate was checked for a precursor of Mo, Ru or Hf, on a native oxide, or for any precursor on a layer. The SiOCH slab may not be in its lowest form. ", "definitions": "Energies are electronic ones, in eV, with no zero-point term. A binding energy, a top and a reaction energy count from the surface and the molecule apart, and are negative where they lie lower. A reaction's top is its highest saddle, or what stands in for one, and its products may lie higher still. Its barrier is that top above the whole molecule's bound state, as it's given. No barrier was searched between that state and the gas or a path's start, so the desorption barrier is taken as the binding's size. A reaction's values are those of the site where its path was followed, and its product may lie lower at another. A table of the fastest reaction's rates takes each method's own fastest at each temperature. A star marks what is bound to the surface, and ·H a molecule or ligand that has taken up a hydrogen.", "rates": {"about": "Rates are by transition-state theory, from each named method's energies on r²SCAN+rVV10's structures, with a value for each temperature. The spread is the range of the methods' logarithms. rev-vdW-DF2 and optB88-vdW are close kin, so their agreement shows little. Gases are ideal, with their translation, rigid rotation, symmetry number and spin. Calculated vibrations are r²SCAN+rVV10's harmonic ones, of the whole molecule and of the surface's light atoms that it engages. A small imaginary one counts as real, and any under 50 cm⁻¹ is raised to that. Estimated vibrations come from a rule of ours, which turns a gas's rigid motions into soft vibrations and is fitted to calculated ones, so their prefactors are only typical ones. On 919 calculated states, most of them outside that fit, it misses the free energy's thermal part by 12% on average (about 13-fold in a rate at 280 °C), and by far more with bulky ligands, so it's shifted to match a like calculated state where there is one. Every site is taken to cover 0.2 nm², to match the calculated one, to ignore its neighbours and to trap each molecule that strikes it while it's empty. Desorption follows from that by detailed balance. “At once” marks a constant over kT/h, about 10¹³ s⁻¹, where this theory fails and no spread is given. A reaction's rate is how fast an unreacted site is converted for good, if that were its only reaction. A product can fall back until its by-product leaves, or until a further step uses it up, which is assumed to take a second. Only the time that a site spends unreacted is counted, so a rate can exceed that step's. A reaction with no barrier, whose product lies below the bound molecule, is taken straight from the gas, with no wait as that molecule, so its rate is an upper limit. An H atom that splits off an arriving molecule on a metal is assumed not to return. The rate includes the wait for a molecule, so it can't exceed the collisions, and methods that all reach that limit may still differ on the barrier. Tunnelling, other conformers and a weakly bound molecule's free gliding are left out, so the spread isn't the whole error. These are single steps on an ideal face, and not rates of growth.", "celsius": [150, 250, 350], "pressures_Pa": {"precursor": 10, "co-reactant": 100}}, "surfaces": {"Ir(111)": {"is": "bare Ir(111)", "work_function_eV": {"r²SCAN+rVV10": 5.63}}, "SiOCH": {"is": "methylated amorphous SiO₂ (a model of SiOCH), with 2.8 Si–CH₃ and 1.4 OH per nm²", "note": "This is one patch of 1.5 nm² of one glass, whose sites differ from each other and from other patches'. It has strained small rings, and hollows about 5 Å deep. Its methyls are all on top, where a real low-k film also has them inside, and often pores.", "slab's_band_edges_from_the_vacuum_eV": {"r²SCAN+rVV10": {"highest_filled": -7.73, "lowest_empty": -1.43}, "HSE06-D3(BJ)": {"highest_filled": -8.57, "lowest_empty": -1.24}}}}, "precursor_on_the_clean_surfaces": {"Ir(111)": {"cell": "1.02 nm², 64 atoms before the gas, 3×3 k-points and 570 eV", "doubts": ["Some of these results are doubtful; see the notes after them."], "whole_molecule": {"held_by": "3 bonds between its Ru and the face's Ir and 4 bonds between its C and the face's Ir", "shortest_distances_Å": {"its Ru to the face's Ir": 2.49, "its C to the face's Ir": 2.1}, "its_most_stretched_bond": "Ru–C, by 109%", "bader_charge_of_the_bound_molecule_e": 0.14, "binding_energy_eV": {"r²SCAN+rVV10": -2.97, "rev-vdW-DF2": -2.46, "optB88-vdW": -2.47, "spread": "0.51 eV (17%)"}, "vibrations": "calculated", "desorption": {"log10_prefactor_per_second_at_250_C": 19.4, "log10_rate_constant_per_second": {"r²SCAN+rVV10": [-16.2, -9.4, -4.8], "rev-vdW-DF2": [-10.1, -4.4, -0.6], "optB88-vdW": [-10.2, -4.5, -0.7], "spread": [6.1, 5.0, 4.2]}}}, "fastest_reaction_by_r²SCAN+rVV10_at_250_C": {"equation": "Ru(EtCp)₂ → C₁₄H₁₇Ru* + H*, by C–H scission", "doubts": ["Some of these results are doubtful; see the notes after them."], "sort": "scission of one of its C–H bonds", "lengths_at_its_top_Å": {"C–H, parting": 1.46}, "bader_charge_of_the_gas's_atoms_at_its_end_e": -0.08, "barrier_eV": {"r²SCAN+rVV10": 0.84, "rev-vdW-DF2": 0.92, "optB88-vdW": 1.01, "spread": "0.17 eV (20%)"}, "reaction_energy_eV": {"r²SCAN+rVV10": -2.85, "rev-vdW-DF2": -2.24, "optB88-vdW": -2.22, "spread": "0.63 eV (22%)"}, "vibrations": "calculated and estimated", "log10_prefactor_per_second_at_250_C": 13.3, "notes_on_the_results": {"doubts": ["By r²SCAN+rVV10 at 250 °C its H could return within a second, so its rate holds only if that H is carried off.", "On its path the molecule comes near its periodic image, so the values include that contact.", "Its reaction energy is that of a lower form of the product, to which no way was calculated."]}}, "other_reactions": [{"equation": "Ru(EtCp)₂ → Ru(EtCp)* + EtCp*", "doubts": ["Some of these results are doubtful; see the notes after them."], "r²SCAN+rVV10": {"reaction_energy_eV": -3.47}, "notes_on_the_results": {"doubts": ["One of its bonds parts where no saddle was located, so its saddle is that of another stage.", "On its path the molecule comes near its periodic image, so the values include that contact.", "Its reaction energy is that of a lower form of the product, to which no way was calculated."]}}], "notes_on_the_results": {"doubts": ["The bound molecule comes within 2.5 Å of its periodic image, so its energy includes that contact.", "The bound molecule has a bond far longer than in the gas (Ru–C, by 109%), so it's only loosely called whole. Its binding, and the barriers that count from it, are those of a molecule that has already opened or partly come apart."]}}, "SiOCH": {"cell": "1.45 nm², 109 atoms before the gas, 1×1 k-points and 540 eV", "whole_molecule": {"held_by": "no bond or hydrogen bond, going by distances", "shortest_distances_Å": {"its C to the face's H": 2.1}, "bader_charge_of_the_bound_molecule_e": 0.03, "binding_energy_eV": {"r²SCAN+rVV10": -0.84, "rev-vdW-DF2": -0.77, "optB88-vdW": -1.1, "HSE06-D3(BJ)": -0.97, "ωB97M-V": -0.9, "spread": "0.33 eV (39%)"}, "vibrations": "calculated", "desorption": {"log10_prefactor_per_second_at_250_C": 17.3, "log10_rate_constant_per_second": {"r²SCAN+rVV10": [8.6, 10.3, 11.4], "rev-vdW-DF2": [9.3, 10.9, 11.9], "optB88-vdW": [5.5, 7.8, 9.3], "HSE06-D3(BJ)": [7.0, 9.0, 10.3], "ωB97M-V": [7.8, 9.6, 10.8], "spread": [3.8, 3.1, 2.6]}}}, "fastest_reaction_by_r²SCAN+rVV10_at_250_C": {"equation": "O–H* + Ru(EtCp)₂ → O–Ru(EtCp)* + EtCpH", "doubts": ["Some of these results are doubtful; see the notes after them."], "sort": "exchange of its EtCp with the face's O–H", "lengths_at_its_top_Å": {"O–H, parting": 1.24, "H–C, forming": 1.35, "Ru–O, forming": 2.17}, "barrier_eV": {"r²SCAN+rVV10": 2.02, "rev-vdW-DF2": 1.98, "optB88-vdW": 1.91, "HSE06-D3(BJ)": 2.21, "ωB97M-V": 2.35, "spread": "0.44 eV (22%)"}, "reaction_energy_with_the_by_product_in_the_gas_eV": {"r²SCAN+rVV10": 1.98, "rev-vdW-DF2": 1.89, "optB88-vdW": 1.57, "HSE06-D3(BJ)": 1.96, "ωB97M-V": 2.02, "spread": "0.45 eV (23%)"}, "desorption_barrier_of_the_by_product_eV": {"r²SCAN+rVV10": 1.73, "rev-vdW-DF2": 1.62, "optB88-vdW": 1.71, "HSE06-D3(BJ)": 1.57, "ωB97M-V": 1.57, "spread": "0.16 eV (9%)"}, "vibrations": "calculated", "log10_prefactor_per_second_at_250_C": 12.2, "notes_on_the_results": {"doubts": ["A stretch of its way has no located saddle, and a higher one may lie there."]}}}}, "co_reactant_on_the_clean_surface": {"Ir(111)": {"cell": "1.02 nm², 64 atoms before the gas, 3×3 k-points and 570 eV", "whole_molecule": {"held_by": "no bond or hydrogen bond, going by distances", "shortest_distances_Å": {"its H to the face's Ir": 3.02}, "bader_charge_of_the_bound_molecule_e": -0.01, "binding_energy_eV": {"r²SCAN+rVV10": -0.05, "rev-vdW-DF2": -0.04, "optB88-vdW": -0.05, "spread": "0.01 eV"}, "vibrations": "calculated", "desorption": {"log10_prefactor_per_second_at_250_C": 11.0, "log10_rate_constant_per_second": {"r²SCAN+rVV10": [11.4, 11.3, 11.3], "rev-vdW-DF2": [11.6, 11.5, 11.4], "optB88-vdW": [11.4, 11.3, 11.3], "spread": [0.2, 0.2, 0.1]}}}, "fastest_reaction_by_r²SCAN+rVV10_at_250_C": {"equation": "H₂ → H* + H*", "doubts": ["Some of these results are doubtful; see the notes after them."], "sort": "scission of its H–H bond", "bader_charge_of_the_gas's_atoms_at_its_end_e": -0.11, "vibrations": "calculated", "notes_on_the_results": {"doubts": ["No barrier was found on the path to its product. By r²SCAN+rVV10 at 250 °C its H could return within a second, so its rate holds only if that H is carried off."]}}, "log10_rate_of_the_fastest_reaction_per_site_per_second": {"r²SCAN+rVV10": [6.3, 6.2, 6.2], "rev-vdW-DF2": [6.3, 6.2, 6.2], "optB88-vdW": [6.3, 6.2, 6.2], "spread": [0.0, 0.0, 0.0]}}}, "co_reactant_on_what_the_precursor_leaves_at_250_C": {"SiOCH": {"the_fragment": "It's the product of O–H* + Ru(EtCp)₂ → O–Ru(EtCp)* + EtCpH. The fragment is taken as given. By r²SCAN+rVV10 at 250 °C and 10 Pa it forms at 10^-14.5 s⁻¹ for each site. That first reaction has doubts of its own. An atom that is called the face's may be the fragment's.", "cell": "1.45 nm², 125 atoms before the gas, 1×1 k-points and 540 eV", "whole_molecule": {"held_by": "2 bonds between its H and the face's Ru", "shortest_distances_Å": {"its H to the face's Ru": 1.72}, "its_most_stretched_bond": "H–H, by 15%", "bader_charge_of_the_bound_molecule_e": -0.03, "binding_energy_eV": {"r²SCAN+rVV10": -0.53, "rev-vdW-DF2": -0.43, "optB88-vdW": -0.41, "HSE06-D3(BJ)": -0.53, "ωB97M-V": -0.49, "spread": "0.12 eV (23%)"}, "vibrations": "calculated", "desorption": {"log10_prefactor_per_second_at_250_C": 15.3, "log10_rate_constant_per_second": {"r²SCAN+rVV10": [10.1, 11.1, 11.8], "rev-vdW-DF2": [11.3, 12.1, 12.6], "optB88-vdW": [11.5, 12.2, 12.7], "HSE06-D3(BJ)": [10.1, 11.1, 11.8], "ωB97M-V": [10.6, 11.5, 12.1], "spread": [1.4, 1.1, 0.9]}}}, "fastest_reaction_by_r²SCAN+rVV10_at_250_C": {"equation": "Ru(EtCp)* + H₂ → RuH* + EtCpH", "doubts": ["Some of these results are doubtful; see the notes after them."], "sort": "transfer of its hydrogen to the fragment's EtCp", "lengths_at_its_top_Å": {"H–H, parting": 2.02, "H–C, forming": 1.5, "Ru–H, forming": 1.54}, "reaction_energy_with_the_by_product_in_the_gas_eV": {"r²SCAN+rVV10": 3.14, "rev-vdW-DF2": 3.48, "optB88-vdW": 3.49, "HSE06-D3(BJ)": 3.05, "ωB97M-V": 3.08, "spread": "0.44 eV (14%)"}, "the_same_with_the_product_settled_to_a_lower_form_which_the_rates_do_not_use_eV": {"r²SCAN+rVV10": 3.03, "rev-vdW-DF2": 3.35, "optB88-vdW": 3.36, "HSE06-D3(BJ)": 2.93, "ωB97M-V": 2.91, "spread": "0.45 eV (15%)"}, "desorption_barrier_of_the_by_product_eV": {"r²SCAN+rVV10": 3.23, "rev-vdW-DF2": 3.51, "optB88-vdW": 3.51, "HSE06-D3(BJ)": 3.06, "ωB97M-V": 2.91, "spread": "0.60 eV (19%)"}, "vibrations": "calculated", "log10_prefactor_per_second_at_250_C": 13.3, "notes_on_the_results": {"doubts": ["By r²SCAN+rVV10 at 250 °C its product mostly falls back, so its rate rests on the assumed further step, and would be higher if that is quicker.", "Another proposed path, which might be lower, came to nothing in DFT.", "The total spin changes on its way, and that crossing wasn't calculated."]}}, "other_reactions": [{"equation": "Ru(EtCp)* + H₂ → RuH(EtCp)* + H*, with that H on an atom that held the fragment", "doubts": ["Some of these results are doubtful; see the notes after them."], "r²SCAN+rVV10": {"reaction_energy_eV": 0.22}, "notes_on_the_results": {"doubts": ["At 250 °C its product mostly falls back.", "Its reaction energy is that of a lower form of the product, to which no way was calculated."]}}]}}, "comparison": {"about": "These are calculated steps on ideal slabs, and no forecast of whether or where a film grows, even where the methods agree. A rule that we built on such steps called 22 of 50 published cases of selective deposition rightly (44%), where always saying “no selectivity” gets 25. What follows comes from the same states as the rates above. The precursor's uptake is how often an empty site gains it for at least a second. Where the bound molecule stays that long, every collision is assumed to count, less any that a calculated saddle before that state turns back. Otherwise it's the collisions times the chance of its likeliest reaction that leaves its central atom there. It has a range where a product can fall back or carry that atom off, or where the whole molecule, if it ignored its neighbours, would fill most sites but leaves within a second, as the further step that uses that state up takes a second or no time. Where r²SCAN+rVV10 has a by-product leave within that second, its calculated exit is the further step, and gives no range.", "log10_of_the_precursor's_uptake_on_Ir(111)_over_that_on_SiOCH": {"r²SCAN+rVV10": ["18.8 to 22.8", 18.6, 15.6], "rev-vdW-DF2": ["19.1 to 22.0", 17.8, 15.0], "optB88-vdW": ["14.4 to 18.1", 14.7, 12.4], "spread": [4.7, 3.9, 3.2]}, "at_250_C": "By r²SCAN+rVV10, on Ir(111) the precursor binds by 3.0 eV and stays, and is assumed to be taken up at every collision, which is an upper limit, as any barrier on its way in is left out. On Ir(111) its bound state already has a bond far longer than in the gas, and so is partly reacted. On SiOCH the precursor is taken up by reacting (O–H* + Ru(EtCp)₂ → O–Ru(EtCp)* + EtCpH), at under 10^-10 s⁻¹. On SiOCH part of that reaction's way has no calculated top, so the rate may be too high. Its calculated uptake is at least tenfold faster on Ir(111) by all 3 methods."}, "run_times": {"about": "Measured hours of all the calculations that this pair draws on, most of which other records share. A card is a GPU.", "programs": ["dft", "dft", "PET-MAD-S 1.6.0", "dft-python", "simple-dftd3 1.7"], "r²SCAN+rVV10": {"core_hours": 1406.06, "card_hours": 0.04}, "rev-vdW-DF2": {"core_hours": 53.25}, "optB88-vdW": {"core_hours": 61.34}, "HSE06-D3(BJ)": {"core_hours": 10.07, "card_hours": 0.12}, "ωB97M-V": {"core_hours": 32.08, "card_hours": 0.28}, "searches, and other runs": {"core_hours": 206.0, "card_hours": 0.1}}}